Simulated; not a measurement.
{"formula": "BaGa2SnS6", "space_group": "C2/c", "property": "spin–orbit splittings at the band edges", "method": {"name": "r²SCAN with spin–orbit coupling", "program": "dft", "known_error": "In our tests on 11 semiconductors with no atom heavier than tellurium, r²SCAN's split-off energies were typically 5% under the measured ones (in Carrier and Wei, arXiv:cond-mat/0403409), while its gaps are usually too narrow, and its spin splittings have had only one test against measurement (Sakano et al., arXiv:1205.3005)."}, "notes": ["The bands, and so the gap, were made self-consistent with spin–orbit coupling, with no atom moved.", "The crystal has an inversion, which with time reversal keeps every level twofold, so no band's spins are split."], "caution": "The crystal's structure or ground state is in some doubt; see the notes after the results.", "structure": {"cell": {"a": 12.714, "b": 11.274, "c": 6.95, "beta": 107.73}, "sites": [["Ba", "4e", 0, 0.1775, 0.25], ["Ga", "8f", 0.2091, 0.0909, 0.7772], ["Sn", "4e", 0, 0.6055, 0.25], ["S", "8f", 0.1026, 0.4168, 0.1331], ["S", "8f", 0.1329, 0.0349, 0.0127], ["S", "8f", 0.1504, 0.2784, 0.6696]], "relaxed_in": "r²SCAN+rVV10", "starting_structure": "a calculated one from the Alexandria database"}, "values": {"r²SCAN_gap_without_the_coupling_eV": 0.77, "r²SCAN_gap_with_the_coupling_eV": 0.75, "valence_top_at": "Γ", "conduction_bottom_at": "Γ", "valence_spin_splitting_meV": 0, "valence_spin_splitting_coefficient_α_eV_Å": 0, "conduction_spin_splitting_meV": 0, "conduction_spin_splitting_coefficient_α_eV_Å": 0}, "ground_state": {"method": "r²SCAN+rVV10", "program": "dft", "energy_above_hull_meV_per_atom": 81, "magnetic_order": "none"}, "notes_on_the_results": {"notes": ["Without the coupling, neither edge is a threefold level that lies clear of the other bands, so no split-off energy is given.", "The remaining notes are on the crystal's structure and ground state.", "The crystal's relaxation moved far from the starting structure.", "At its size, the gap in r²SCAN+rVV10 is typically 20 to 40% too narrow, by our tests, and can be under half the real one."]}, "run_times": {"this_property": ["r²SCAN single point (20 atoms, 24 k-points): 15 s on 4 vCPUs (AMD EPYC).", "r²SCAN single point (20 atoms, 90 k-points): 12 s on 16 vCPUs (AMD EPYC).", "r²SCAN single point with band energies, 2 runs (20 atoms, 48 k-points): 9 s (bands at 5 k-points) and 24 s (bands at 105 k-points) on 16 vCPUs (AMD EPYC).", "r²SCAN+SOC single point with band energies (20 atoms, 36 k-points, with a search for the band edges over many further k-points): 25 s on 16 vCPUs (AMD EPYC).", "Together these used 20 vCPU-minutes."]}}